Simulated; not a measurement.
{"formula": "Ca2Fe3O8", "space_group": "P-1", "property": "Bader charges", "method": {"name": "r²SCAN+U (U = 2.5 eV on Fe), with Bader's analysis of the density", "program": "our DFT code", "known_error": "In our tests on over 100 crystals, our DFT code's and VASP's mean charges of an element differed by 0.01 e in the median, and by about 0.3 e at most, in perchlorates, where our DFT code's match a calculation with all the electrons."}, "notes": ["Sites are numbered by element in the order of the structure's list, and are given only where an element's atoms differ by 0.05 e or more.", "A Bader charge is not an oxidation state: in a salt it's usually smaller, and in an alloy it also counts how the atoms share the space.", "Our own script averages the atoms' charges, and gives any maximum of the density on a bond between two like atoms of a non-metal or metalloid to those atoms.", "The remaining notes are on the crystal's structure and ground state.", "In our tests on oxides, the gap in r²SCAN with a U missed measured ones by 0.5 eV on average, and was about as often too wide as too narrow.", "r²SCAN+U can choose the wrong magnetic order, or give one to a crystal that really has none."], "structure": {"cell": {"a": 4.946, "b": 6.237, "c": 6.28, "alpha": 118.71, "beta": 107.32, "gamma": 93.69}, "sites": [["Ca", "2i", 0.1603, 0.7292, 0.4462], ["Fe", "1a", 0, 0, 0], ["Fe", "2i", 0.4898, 0.288, 0.0242], ["O", "2i", 0.0971, 0.1014, 0.7905], ["O", "2i", 0.1312, 0.6707, 0.7983], ["O", "2i", 0.3872, 0.1674, 0.2171], ["O", "2i", 0.4591, 0.6433, 0.211]], "relaxed_in": "r²SCAN+U (U = 2.5 eV on Fe)", "starting_structure": "a calculated one from the Materials Project"}, "values": {"mean_charges_e": {"Ca": 1.63, "Fe": 1.93, "O": -1.13}, "charges_of_unlike_sites_e": {"Fe1": 1.98, "Fe2": 1.91, "O1": -1.14, "O2": -1.17, "O3": -1.09, "O4": -1.12}, "mean_basin_volumes_Å3": {"Ca": 12.2, "Fe": 7.2, "O": 13.9}}, "ground_state": {"method": "r²SCAN+U", "program": "our DFT code", "energy_above_hull_meV_per_atom": 40, "magnetic_order": "antiferromagnetic"}, "run_times": {"this_property": ["Our DFT code, r²SCAN+U single point with Bader charges (26 atoms, 140 k-points, spin-polarised): 49 s on 16 vCPUs (AMD EPYC)."]}}